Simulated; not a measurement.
{"formula": "BaF2", "space_group": "Fm-3m", "property": "the optical frequencies, with the atoms that move in each", "method": {"name": "lattice dynamics at Γ, starting from the crystal as relaxed in PBEsol", "program": "our DFT code", "run_in": "PBEsol", "as_run": ["Our DFT code calculated the vibrations at Γ by perturbation theory in PBEsol, for the relaxed crystal."], "in_general": "The harmonic frequencies at the zone centre of the primitive cell are calculated in the ground state's own method and magnetic order, for a metal or an insulator. They leave out the longitudinal shift, anharmonicity and the rest of the zone, so they can't show that a crystal is stable. Against 15 or more crystals' measurements, r²SCAN's and HSE06's highest frequency was typically 2 or 3% off, more if soft. Our DFT code gives the force constants, or VASP the forces on displaced atoms, from which our own scripts take them. The scripts impose the crystal's symmetry and the acoustic sum rule, and find the modes."}, "notes": ["Our DFT code calculated the vibrations at Γ by perturbation theory in PBEsol, for the relaxed crystal."], "structure": {"cell": {"a": 6.137}, "sites": [["Ba", "4a", 0, 0, 0], ["F", "8c", 0.25, 0.25, 0.25]], "relaxed_in": "PBEsol", "starting_structure": "a measured one from the Crystallography Open Database"}, "values": {"lowest_optical_vibration_at_Γ_in_cm⁻¹": 180, "highest_vibration_at_Γ_without_the_longitudinal_shift_in_cm⁻¹": 241}, "notes_on_the_results": {"notes": ["Optical vibrations at Γ in cm⁻¹, each with the element that has the largest share of its kinetic energy: 180 (×3, 78% F), 241 (×3, 100% F). In a polar crystal these are the transverse frequencies.", "Each element's frequency in cm⁻¹, if one of its atoms moved in every primitive cell, all in step, with the other atoms held, as a root mean square over sites and directions: Ba 84 and F 205. The root mean square of all the frequencies at Γ, with the three acoustic ones as zero, is 174 cm⁻¹."]}, "run_times": {"this_calculation": ["Our DFT code, PBEsol DFPT Γ-point phonons with their ground state (3 atoms, 6×6×6 k-mesh): 9 s on 4 vCPUs (Intel Xeon)."]}}